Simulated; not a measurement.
{"material": "amorphous Si₇₉H₂₁ at 2.191 g/cm³", "family": "covalent amorphous films", "design": {"base": "Si", "second": "H", "second_percent": 21, "third": null, "third_percent": 0, "fourth": null, "fourth_percent": 0, "packing": 98}, "nominal_atomic_percent": {"H": 21.0, "Si": 79.0}, "method": "One cell of this glass, which learned potentials quenched from the melt and DFT then relaxed. One cell's values scatter about the glass's. Springs hindered gas molecules from forming while it was hot, and where there is Si they also hinder any O from bonding to C or H. The density is an input. So fast a quench leaves far more dangling bonds than a real film has, and the composition may really crystallise or unmix. VASP then calculated the cells in r²SCAN+rVV10 at one k-point, without spin. A cell counts as relaxed if no force is over 0.15 eV/Å. A learned potential proposes how the ions follow a strain or a field, and directions in which it slides are pinned. That can leave one cell's modulus a fifth too high. The moduli are Voigt's averages, an upper bound. Neighbours are counted within 0.4 Å of the sum of their covalent radii but not across four-membered rings, and their means are over the atoms other than hydrogen. The mean bond length averages each kind of bond's median, and leaves out bonds to hydrogen. The formation energy is from the elements' crystals and molecules, whose runs had their own cutoff and k-meshes, with no correction. The electrons' responses are plain r²SCAN's. The spectrum is of independent electrons on a finer mesh, with the empty bands raised by HSE06's shift. The index is at 633 nm, from ε∞ in a finite field, with that spectrum's dispersion. A defect's absorption can pull a cell's index below √ε∞.", "check_against_measurements": {"summary": "Against measurements on deposited films, at their measured densities, this method's mean error, and its root-mean-square error in a change, were: Young's modulus 15% high and 31% (9 cases, and 4 with no value); index 31% high and 76% (10 cases, and 7 with no value); dielectric constant κ 4% low and 23% (13 cases, and 1 with no value). Over amorphous materials of all sorts, they were 1% high and 2% for 50 bond lengths, and 1% high and 13% for 53 coordination numbers. The index did no better than predicting no change. No formation energy or thermal conductivity was compared.", "properties": {"Young's modulus": {"bar": "missed, with an error in a change of 31%, against a bar of 22% and 143% for predicting no change", "least_change_taken_as_resolved": "37%"}, "dielectric constant κ": {"bar": "missed, with an error in a change of 23%, against a bar of 15% and 40% for predicting no change", "least_change_taken_as_resolved": "27%"}, "mean bond length": {"bar": "missed, with an error in a change of 2.7% among films, against a bar of 2% and 22% for predicting no change", "least_change_taken_as_resolved": "4%"}, "mean coordination number": {"bar": "missed, with an error in a change of 13% (15% among films), against a bar of 10% and 69% for predicting no change", "least_change_taken_as_resolved": "17%"}}, "failed": {"refractive index": "an error in a change of 76%, against a bar of 3.5% and 18% for predicting no change"}}, "atoms_in_the_cell": {"H": 24, "Si": 91}, "density_g_per_cm3": 2.191, "youngs_modulus_gpa": 91.861, "mean_coordination": 3.978, "mean_bond_length_angstrom": 2.325, "formation_energy_ev_per_atom": 0.221, "pressure_gpa": 3.824, "static_dielectric_constant": 12.52, "refractive_index": 3.665, "bulk_modulus_gpa": 68.634, "shear_modulus_gpa": 35.97, "electronic_dielectric_constant": 11.321, "hse06_gap_between_levels_at_gamma_ev": 0.744, "failures": [], "structure_from_the_learned_potential": {"cubic_cell_side_angstrom": 12.505, "positions_angstrom": {"H": [[1.56, 10.991, 3.937], [1.437, 0.566, 1.287], [6.929, 6.512, 5.49], [10.291, 7.336, 1.468], [10.095, 8.897, 3.33], [1.578, 8.872, 1.946], [8.888, 5.725, 0.492], [4.409, 7.607, 4.752], [0.831, 4.787, 1.62], [9.021, 5.095, 2.627], [5.482, 9.613, 6.117], [10.811, 5.897, 0.019], [10.241, 3.961, 1.141], [6.378, 4.822, 2.341], [9.929, 11.422, 3.335], [6.479, 8.268, 4.441], [5.638, 6.104, 3.549], [8.747, 8.454, 4.835], [3.213, 7.454, 2.411], [1.948, 4.508, 3.036], [3.193, 4.575, 1.011], [0.888, 7.346, 0.953], [0.204, 4.449, 4.488], [11.304, 9.717, 5.121]], "Si": [[11.703, 3.42, 4.885], [12.127, 12.23, 5.979], [11.502, 0.682, 10.247], [0.111, 9.974, 12.006], [0.06, 7.002, 3.858], [5.264, 11.187, 12.229], [10.699, 10.53, 0.755], [6.619, 10.039, 6.978], [8.126, 11.282, 5.672], [8.41, 4.389, 3.784], [7.722, 0.158, 9.287], [4.351, 7.667, 7.878], [3.987, 0.555, 4.335], [8.77, 3.9, 7.529], [11.121, 2.763, 1.155], [0.588, 11.425, 10.302], [12.225, 10.868, 2.485], [11.755, 6.125, 11.405], [2.791, 7.355, 10.93], [10.688, 6.278, 9.408], [4.874, 1.119, 7.841], [8.457, 11.141, 3.399], [6.014, 1.833, 1.61], [5.371, 4.015, 5.987], [2.656, 12.431, 10.206], [3.969, 2.116, 2.663], [0.744, 3.562, 0.781], [5.485, 1.691, 5.713], [3.85, 10.45, 1.436], [11.059, 6.457, 5.651], [6.356, 4.04, 1.095], [5.84, 11.589, 8.524], [8.558, 1.639, 7.582], [1.74, 4.865, 7.707], [10.165, 1.448, 11.996], [2.386, 5.266, 9.907], [3.901, 3.696, 10.617], [4.395, 4.735, 0.139], [10.093, 4.037, 9.358], [4.352, 8.155, 1.75], [0.22, 1.912, 6.22], [6.99, 1.827, 10.627], [1.239, 2.656, 8.057], [4.409, 10.798, 3.694], [8.813, 3.163, 11.092], [10.172, 11.346, 6.833], [3.279, 1.671, 11.553], [9.457, 8.305, 9.29], [6.761, 6.844, 11.093], [8.399, 8.561, 11.373], [5.411, 0.976, 12.109], [2.689, 3.615, 3.952], [0.617, 4.305, 11.116], [10.978, 1.965, 3.293], [9.906, 0.114, 8.687], [7.715, 1.048, 5.561], [9.291, 7.892, 6.098], [7.726, 9.511, 1.957], [5.91, 8.972, 3.27], [10.628, 9.222, 7.469], [9.529, 8.491, 0.931], [4.365, 10.84, 10.16], [1.804, 1.489, 4.537], [3.467, 7.144, 5.805], [2.622, 0.786, 8.069], [5.557, 2.903, 9.221], [4.709, 6.99, 12.259], [3.239, 8.998, 9.359], [7.701, 8.077, 7.776], [0.283, 8.426, 7.386], [9.841, 4.531, 5.57], [11.506, 9.067, 3.785], [0.741, 7.733, 12.027], [12.272, 6.21, 7.662], [6.188, 6.622, 8.779], [3.227, 4.855, 5.882], [2.448, 10.279, 4.903], [7.837, 0.552, 2.229], [7.888, 5.005, 12.176], [6.559, 4.505, 7.916], [6.49, 5.437, 4.556], [12.423, 0.251, 3.741], [1.735, 11.511, 6.799], [2.241, 1.815, 1.098], [1.446, 8.207, 5.36], [9.014, 12.175, 0.376], [12.112, 2.823, 9.63], [1.33, 10.046, 8.555], [7.454, 10.511, 12.331], [1.567, 10.212, 1.3], [8.714, 2.057, 3.708]]}}, "structure_relaxed_by_dft": {"cubic_cell_side_angstrom": 12.505, "positions_angstrom": {"H": [[1.595, 10.968, 3.872], [1.429, 0.606, 1.247], [6.97, 6.465, 5.524], [10.367, 7.343, 1.444], [10.081, 8.958, 3.346], [1.617, 8.877, 1.95], [8.884, 5.749, 0.563], [4.594, 7.709, 5.165], [0.841, 4.861, 1.555], [9.038, 5.119, 2.623], [5.41, 9.617, 6.186], [10.799, 5.824, 12.457], [10.271, 3.996, 1.153], [6.267, 4.846, 2.323], [9.933, 11.515, 3.354], [6.49, 8.273, 4.48], [5.642, 6.138, 3.574], [8.689, 8.501, 4.851], [3.224, 7.458, 2.472], [1.925, 4.484, 2.981], [3.184, 4.523, 0.951], [0.756, 7.342, 1.026], [0.243, 4.454, 4.607], [11.323, 9.759, 5.145]], "Si": [[11.709, 3.428, 4.933], [12.135, 12.197, 5.98], [11.532, 0.707, 10.245], [0.124, 9.991, 12.008], [0.024, 7.015, 3.8], [5.271, 11.182, 12.254], [10.7, 10.536, 0.739], [6.602, 10.053, 6.978], [8.124, 11.287, 5.675], [8.404, 4.376, 3.746], [7.782, 0.144, 9.306], [3.997, 7.261, 8.192], [4.002, 0.539, 4.323], [8.748, 3.911, 7.511], [11.173, 2.808, 1.118], [0.584, 11.426, 10.288], [12.21, 10.873, 2.477], [11.746, 6.144, 11.36], [2.751, 7.402, 11.029], [10.662, 6.281, 9.376], [4.903, 1.096, 7.824], [8.473, 11.151, 3.406], [6.037, 1.827, 1.59], [5.363, 3.985, 5.961], [2.656, 12.429, 10.19], [4.001, 2.097, 2.641], [0.798, 3.631, 0.714], [5.522, 1.665, 5.686], [3.854, 10.452, 1.453], [11.004, 6.457, 5.601], [6.35, 4.039, 1.092], [5.887, 11.594, 8.554], [8.524, 1.649, 7.582], [1.684, 4.852, 7.614], [10.179, 1.463, 11.996], [2.479, 5.362, 9.788], [3.909, 3.725, 10.548], [4.396, 4.715, 0.094], [10.089, 4.046, 9.326], [4.358, 8.164, 1.792], [0.228, 1.889, 6.231], [7.026, 1.83, 10.616], [1.275, 2.634, 8.065], [4.426, 10.782, 3.709], [8.831, 3.183, 11.092], [10.176, 11.336, 6.837], [3.288, 1.694, 11.51], [9.394, 8.289, 9.291], [6.757, 6.824, 11.117], [8.39, 8.54, 11.386], [5.43, 0.982, 12.08], [2.675, 3.585, 3.884], [0.652, 4.362, 11.034], [11.046, 2.005, 3.267], [9.958, 0.192, 8.637], [7.767, 1.063, 5.529], [9.239, 7.879, 6.085], [7.775, 9.507, 1.979], [5.941, 8.969, 3.29], [10.582, 9.202, 7.476], [9.549, 8.473, 0.929], [4.39, 10.846, 10.172], [1.811, 1.464, 4.545], [3.439, 7.112, 5.897], [2.646, 0.754, 8.035], [5.579, 2.877, 9.21], [4.708, 6.989, 12.299], [3.189, 9.038, 9.437], [7.638, 8.065, 7.763], [0.255, 8.404, 7.354], [9.813, 4.515, 5.553], [11.499, 9.104, 3.802], [0.679, 7.737, 12.093], [12.216, 6.194, 7.615], [6.136, 6.583, 8.816], [3.216, 4.828, 5.808], [2.437, 10.24, 4.873], [7.857, 0.534, 2.212], [7.914, 5.017, 12.212], [6.543, 4.491, 7.901], [6.5, 5.425, 4.557], [12.435, 0.247, 3.741], [1.747, 11.463, 6.778], [2.256, 1.844, 1.067], [1.433, 8.17, 5.329], [9.018, 12.167, 0.339], [12.123, 2.854, 9.61], [1.292, 10.028, 8.542], [7.459, 10.494, 12.337], [1.573, 10.223, 1.309], [8.764, 2.058, 3.654]]}}, "run_times": ["melt and quenches on learned NEPs in LAMMPS, and an anneal on PET-MAD-S 1.6, 6 runs (114 to 115 atoms): 4,918 to 7,223 s each on 4 vCPUs (AMD EPYC).", "r²SCAN+rVV10 relaxation in VASP, 6 runs (114 to 115 atoms): 326 to 775 s each on 16 vCPUs (AMD EPYC, Intel Xeon).", "r²SCAN response to a field in VASP, 4 runs (114 to 115 atoms): 710 to 2,868 s each on 16 vCPUs (AMD EPYC, Intel Xeon).", "r²SCAN+rVV10 force constants in VASP, 4 runs (114 to 115 atoms): 293 to 716 s each on 16 vCPUs (AMD EPYC, Intel Xeon).", "r²SCAN+rVV10 elastic constants in VASP, 6 runs (114 to 115 atoms): 420 to 808 s each on 16 vCPUs (AMD EPYC, Intel Xeon).", "HSE06 levels in VASP, 4 runs (114 to 115 atoms): 59 to 108 s each on 16 vCPUs (AMD EPYC, Intel Xeon).", "r²SCAN optical spectrum in VASP, 4 runs (114 to 115 atoms): 306 to 372 s each on 16 vCPUs (AMD EPYC)."]}